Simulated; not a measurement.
{"formula": "ScRhF6", "space_group": "R-3", "property": "orbital make-up of the electronic states", "method": {"name": "r²SCAN, with Löwdin's projections of the states", "program": "our DFT code", "known_error": "In our tests on 61 crystals, our DFT code and VASP agreed within 0.05 eV on a centre and 1 point on a share nine times in ten, but another choice of orbitals often changes a share by 10 to 60% of itself, and typically moves a centre by 0.1 eV, or by 0.3 for an early metal's d and 0.7 for a metal's p."}, "notes": ["Our DFT code projects the states on free atoms' orbitals, made orthogonal by Löwdin's method, and our own script averages over energy, so counts and shares are approximate.", "A shell's centre is the mean energy of the middle 80% of its filled states, over all its element's atoms, and its marks are the means around their 10% and 90% points. Its count includes its share of the bonds, so a formally empty shell has one too.", "What a shell has below the lowest energy that is counted, as in the 2s bands of N, O and F, is left out, so its count can be short.", "Energies are from the valence-band top, and states are counted down to −12 eV. A shell may have gaps between its marks, so its centre is a mean and needn't be a level. Weight in a distant band can pull a mark far out, and the centre too.", "The shares of the highest filled and the lowest empty state are means over any states that are degenerate with them. Those within 0.3 eV can differ, since a flatter band nearby can outweigh that state.", "The rest of the states lies in shells that aren't named, such as most elements' outer s, or in no orbital, as between the atoms. Most metals' empty p shells aren't projected on, so their neighbours' counts and shares take in part of that weight.", "The d shell of Sc is wide enough to take in part of the neighbours' states, so its weight in the filled states can be too high.", "The remaining notes are on the crystal's structure and ground state.", "In our tests on compounds of Rh, Ir, Pd, Pt or Au with oxygen or a halogen, the gap in r²SCAN was typically 30 to 50% narrower than HSE06's, which may itself be too wide."], "values": {"filled_shells": {"Sc 3d": {"electrons_per_atom": 1.0, "centre_eV": -4.85, "lower_mark_eV": -6.4, "upper_mark_eV": -2.2}, "Rh 4d": {"electrons_per_atom": 7.0, "centre_eV": -1.74, "lower_mark_eV": -6.1, "upper_mark_eV": 0.0}, "F 2p": {"electrons_per_atom": 5.6, "centre_eV": -4.24, "lower_mark_eV": -6.0, "upper_mark_eV": -2.8}}, "shares_within_0.3_eV_of_the_valence_band_top_percent": {"Rh 4d": 75, "F 2p": 23, "Sc 3d": 1, "the rest": 1}, "shares_within_0.3_eV_of_the_conduction_band_bottom_percent": {"Rh 4d": 63, "F 2p": 20, "Sc 3d": 11, "the rest": 7}, "shares_of_the_highest_filled_state_percent": {"Rh 4d": 73, "F 2p": 26, "the rest": 1}, "shares_of_the_lowest_empty_state_percent": {"Rh 4d": 62, "F 2p": 16, "Sc 3d": 15, "the rest": 7}}, "structure": {"cell": {"a": 5.125, "c": 13.944}, "sites": [["Sc", "3a", 0, 0, 0], ["Rh", "3b", 0, 0, 0.5], ["F", "18f", 0.0053, 0.3717, 0.2494]], "relaxed_in": "r²SCAN", "starting_structure": "a calculated one, made by putting other elements into a structure from the Materials Project or the Crystallography Open Database and relaxing it with the learned potential PET-OMat"}, "ground_state": {"method": "r²SCAN", "program": "our DFT code", "energy_above_hull_meV_per_atom": 22, "magnetic_order": "none"}, "run_times": {"this_property": ["Our DFT code, r²SCAN single point with density of states (8 atoms, 6×6×6 k-mesh, 13×13×13 k-mesh for the density of states): 9 s on 16 vCPUs (AMD EPYC)."]}}